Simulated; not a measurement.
{"formula": "LaTh3Bi4", "space_group": "Cmmm", "property": "optical response and colour of a metal", "method": {"name": "r²SCAN+rVV10", "program": "dft", "known_error": "In our tests on 21 metals, its reflectance near 633 nm missed the measured one by 4 percentage points in the median, but by 19 to 28 in copper, TiN and AuAl₂, and in an earlier test by 38 in VN."}, "notes": ["The spectrum is that of independent particles, without local fields or spin–orbit coupling. The free electrons' damping isn't calculated, but taken as 0.1 eV. The transitions between bands are smeared by 0.1 eV, and their lifetimes, which would smooth peaks and dips, are left out.", "A reflectance is a flat surface's at normal incidence, and the colour is that of its mirror reflection in daylight. They and ε are means over polarisations. The film is free-standing and has that mean ε, and the sunlight is AM1.5G. The sphere is far smaller than the wavelength, and a value for a range is a mean over photon energy.", "r²SCAN+rVV10 misplaces the f levels of La, so the transitions from or to them are unreliable.", "The lowest plasmon is taken as the first energy at which ε₁ rises through zero with an ε₂ under 2, or under 5 if that zero is sharp. The strongest peak of energy loss can lie far higher."], "structure": {"cell": {"a": 9.193, "b": 12.989, "c": 4.59}, "sites": [["La", "2a", 0, 0, 0], ["Th", "2b", 0.5, 0, 0], ["Th", "4f", 0.25, 0.25, 0.5], ["Bi", "4h", 0.253, 0, 0.5], ["Bi", "4i", 0, 0.2512, 0]], "relaxed_in": "r²SCAN+rVV10", "starting_structure": "a calculated one from the Alexandria database"}, "values": {"unscreened_plasma_energy_of_free_electrons_eV": 3.98, "polarisation_of_plasmon_and_onset": "none, as they are those of the mean ε", "lowest_plasmon_eV": 1.13, "interband_onset_eV": null, "width_of_clear_window_above_plasmon_eV": 0.0, "reflectance_percent": {"450 nm": 42, "550 nm": 36, "633 nm": 32, "650 nm": 31}, "permittivity_at_633_nm": {"ε1": 9.8, "ε2": 6.3}, "interband_ε2": {"0.5 eV": 3.6, "0.75 eV": 2.0, "1 eV": 1.7, "1.25 eV": 3.0, "1.5 eV": 5.2, "2 eV": 6.2, "3 eV": 15, "5 eV": 12}, "colour_CIELAB": {"L*": 66, "a*": -2, "b*": -7, "C*": 8}, "sunlight_absorbed_by_an_opaque_piece_percent": 59, "daylight_through_a_10_nm_film_percent": 42, "width_of_hyperbolic_range_eV": 0.0, "absorption_of_a_small_sphere_in_water_um2_per_um3": {"400 to 700 nm": 8.5, "700 to 1350 nm": 12}, "mean_interband_ε2_from_800_to_2500_nm": 2.9}, "ground_state": {"method": "r²SCAN+rVV10", "program": "dft", "energy_above_hull_meV_per_atom": 10, "magnetic_order": "none"}, "notes_on_the_results": {"notes": ["With the transitions between bands, the lowest plasmon lies at 1.13 eV, where the mean ε₁ rises through zero and ε₂, with the free electrons' part, is 3.1. With such a loss a zero counts only if its width is under a fifth of its energy, and this one's width is 0.18 eV, which depends on the assumed damping. By axis, the lowest plasmons are: 1.13 eV along a, 1.13 eV along b and 1.12 eV along c.", "Up to 8 eV, the mean ε₂ of the transitions between bands has local peaks of 16 at 3.7 eV and 14 at 5.4 eV. It is already over 1 at 0.3 eV, the lowest energy that is looked at, so no onset is given. It is over 1 at the plasmon, so no clear window, in which it would stay under 1, opens there.", "Between 0.5 and 5 eV, a small sphere of it in water absorbs with its most prominent peak at 1.03 eV, where its cross-section for each volume is 35 μm² per μm³ and ε is −3.4 + 3.1i for the polarisation that absorbs most. The sphere's plasmon needs ε₁ near −3.5 and a small ε₂.", "From 5.18 eV to 5.26 eV, ε₁ is negative for one polarisation and positive for another. But to count as hyperbolic it has to be larger in size than ε₂ in both, and no such range is 0.05 eV wide. Within that stretch it comes nearest at 5.22 eV, where ε is 0.08 + 13i along a, −0.44 + 13i along b and 0.52 + 14i along c."]}, "run_times": {"this_property": ["r²SCAN+rVV10 single point with independent-particle optics (8 atoms, 240 k-points, 120-point k-mesh for the optics, 176 bands, k·p interpolation between the k-points): 2.4 min on 4 vCPUs (Intel Xeon)."]}}